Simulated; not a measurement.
{"formula": "NiIr3", "space_group": "R-3m", "property": "Mössbauer parameters", "of": {"nucleus": "193Ir"}, "method": {"name": "r²SCAN", "program": "dft", "known_error": "These runs use the DFT code's usual PAW data, as the ground state did."}, "notes": ["The hyperfine field rests on the calculated magnetic order, leaves out its orbital and dipolar parts, which can be as large, and isn't given as a value. It has hardly been tested at this nucleus, and may be several times off.", "Spin–orbit coupling is left out, which can move the gradients at and beside Ir. In our tests it moved some heavy elements' by next to nothing, and Bi's in Bi₂Se₃ by over half.", "The gradients are those of the magnetic state, whose order, uneven filling of the orbitals or slight distortion can give a site a gradient or an asymmetry that the structure's symmetry forbids.", "The line was fitted to shifts from −2.26 to +0.26 mm/s, so one outside that range may be further off.", "The remaining notes are on the crystal's structure and ground state.", "r²SCAN can give a metal moments that are too large, or that the real one lacks, and can choose the wrong order."], "caution": "Some of these results are doubtful; see the notes after them.", "structure": {"cell": {"a": 2.693, "c": 25.709}, "sites": [["Ni", "3a", 0, 0, 0], ["Ir", "3b", 0, 0, 0.5], ["Ir", "6c", 0, 0, 0.2533]], "relaxed_in": "r²SCAN", "starting_structure": "a calculated one from the Alexandria database"}, "values": {"sites": {"Ir1": {"isomer_shift_mm_per_s": 0.12, "quadrupole_splitting_mm_per_s": 0.42, "Vzz_1e21_V_per_m2": 2.74, "asymmetry": 0, "Vzz_axis": "along c", "contact_hyperfine_field_T": null}, "Ir2": {"isomer_shift_mm_per_s": 0.36, "quadrupole_splitting_mm_per_s": 0.29, "Vzz_1e21_V_per_m2": 1.87, "asymmetry": 0, "Vzz_axis": "along c", "contact_hyperfine_field_T": null}}, "mean_isomer_shift_mm_per_s": 0.28}, "ground_state": {"method": "r²SCAN", "program": "dft", "energy_above_hull_meV_per_atom": 32, "magnetic_order": "ferromagnetic", "kind_of_order_is_decided_in_this_method": false}, "notes_on_the_results": {"notes": ["The parameters are for atoms at rest. Velocities are for the γ ray of 73 keV. The splitting has the sign of eQVzz, for the ground level's tabulated quadrupole moment Q of +751 mb (Stone, IAEA, INDC(NDS)-0833, 2021). A site's number counts its element's sites in the structure's order.", "At Ir1 the calculation gives a contact hyperfine field of −11.1 T, counted as positive along the crystal's net spin moment.", "At Ir2, a coarser mesh of k-points changes the quadrupole splitting by 0.03 mm/s.", "At Ir2 the calculation gives a contact hyperfine field of −15.1 T, counted as positive along the crystal's net spin moment.", "By Löwdin's projections in the DFT code, Ir1's d orbitals hold 7.86 electrons, and dxy + dx²−y² − (dxz + dyz)/2 − dz² is 0.00, with z along the axis of Vzz; Ir2's d orbitals hold 7.91 electrons, and dxy + dx²−y² − (dxz + dyz)/2 − dz² is −0.09, with z along the axis of Vzz. These counts move charge from anions to cations, so they compare only between sites with like neighbours, and to about 0.03 electron. A positive imbalance makes Vzz more positive, but uneven p orbitals, which aren't counted, often outweigh it.", "The isomer shift is against Ir metal, from the density at the nucleus by a straight line that is fitted to the measured shifts of 7 sites. So few sites make the known error itself unsure, and five of them are complex ions, which we calculated in salts of our own choice.", "The remaining notes are on the crystal's structure and ground state.", "Another structure of this formula, one from the Materials Project in space group I4/mmm, lies 14 meV per atom below the crystal.", "The magnetic order is undecided, since the lowest states are too close to rank with confidence."]}, "run_times": {"this_property": ["r²SCAN single point with electric field gradients (4 atoms, 21,296 k-points, spin-polarised): 2.9 min on 16 vCPUs (Intel Xeon).", "r²SCAN single point with electric field gradients on a coarser k-mesh as a check (4 atoms, 8,192 k-points, spin-polarised): 2.5 min on 4 vCPUs (Intel Xeon).", "r²SCAN single point (4 atoms, 5,400 k-points, spin-polarised): 39 s on 16 vCPUs (AMD EPYC).", "Together these used 66 vCPU-minutes."]}}